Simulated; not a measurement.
{"formula": "FeRuRh3", "space_group": "P2_1/m", "property": "Mössbauer parameters", "of": {"nucleus": "99Ru"}, "method": {"name": "r²SCAN", "program": "dft", "known_error": "In our tests its isomer shifts missed 11 measured ones by 0.06 mm/s on average, of a range of 1.9."}, "notes": ["The parameters are for atoms at rest. Velocities are for the γ ray of 89.4 keV. The coupling is eQVzz, for the excited level's tabulated quadrupole moment Q of +231 mb (Stone, IAEA, INDC(NDS)-0833, 2021).", "The hyperfine field rests on the calculated magnetic order, leaves out its orbital and dipolar parts, which can be as large, and isn't given as a value. In our tests on two oxides, with parallel spins, it was 0.9 and 2.9 times the measured one.", "The isomer shift is against Ru metal, from the density at the nucleus by a straight line that is fitted to the measured shifts of 11 sites. Four of those are complex ions, which we calculated in salts of our own choice. We haven't compared this nucleus's calculated couplings with measured ones.", "The gradients are those of the magnetic state, whose order, uneven filling of the orbitals or slight distortion can give a site a gradient or an asymmetry that the structure's symmetry forbids.", "The remaining notes are on the crystal's structure and ground state.", "r²SCAN puts the magnetic metals Cr, Fe and Co too low in energy beside many of their compounds, so one that has been made can seem unstable, most of all where that element is among its competing phases.", "r²SCAN can give a metal moments that are too large, or that the real one lacks, and can choose the wrong order."], "values": {"sites": {"Ru": {"isomer_shift_mm_per_s": -0.02, "quadrupole_coupling_mm_per_s": 0.05, "Vzz_1e21_V_per_m2": 0.63, "asymmetry": 0.41, "Vzz_axis": "along its bonds to Fe and Rh", "contact_hyperfine_field_T": null}}}, "structure": {"cell": {"a": 5.944, "b": 3.777, "c": 5.994, "beta": 90.03}, "sites": [["Fe", "2e", 0.2517, 0.25, 0.2503], ["Ru", "2e", 0.8582, 0.25, 0.0524], ["Rh", "2e", 0.048, 0.25, 0.6536], ["Rh", "2e", 0.4529, 0.25, 0.8537], ["Rh", "2e", 0.6482, 0.25, 0.4474]], "relaxed_in": "r²SCAN", "starting_structure": "a calculated one from the Alexandria database"}, "ground_state": {"method": "r²SCAN", "program": "dft", "energy_above_hull_meV_per_atom": 77, "magnetic_order": "antiferromagnetic"}, "notes_on_the_results": {"notes": ["At Ru the calculation gives a contact hyperfine field of size 2.3 T.", "By Löwdin's projections, Ru's d orbitals hold 7.24 electrons, and dxy + dx²−y² − (dxz + dyz)/2 − dz² is −0.03, with z along the axis of Vzz. These counts move charge from anions to cations, so they compare only between sites with like neighbours, and to about 0.03 electron. A positive imbalance makes Vzz more positive, but uneven p orbitals, which aren't counted, often outweigh it."]}, "run_times": {"this_property": ["r²SCAN single point with electric field gradients, 2 runs (20 atoms, spin-polarised): 68 s (330 k-points) and 3.3 min (704 k-points) on 16 vCPUs (Intel Xeon).", "r²SCAN single point (20 atoms, 330 k-points, spin-polarised): 2.7 min on 16 vCPUs (Intel Xeon).", "Together these used 1.9 vCPU-hours."]}}